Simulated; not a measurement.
{"formula": "CaCO3", "space_group": "R-3c", "property": "the electronic and static permittivities, Born charges and optical vibrations at Γ", "method": {"name": "the dielectric response, starting from the crystal as relaxed in r²SCAN+rVV10", "program": "our DFT code", "run_in": "r²SCAN+rVV10", "as_run": ["Our DFT code calculated the response to a field by perturbation theory in r²SCAN, and the vibrations at Γ from displacements in r²SCAN+rVV10, for the relaxed crystal."], "by_quantity": ["birefringence: r²SCAN, of the electrons alone, at long wavelengths; in size", "electronic permittivity: r²SCAN", "refractive index: r²SCAN, of the electrons alone, at long wavelengths"], "in_general": "Perturbation theory gives the electronic permittivity and, except in most magnets, the Born charges. Where it can't take the ground state's functional, another stands in. Harmonic vibrations give the ions' part. Against measurements, r²SCAN's electronic permittivity was typically 5% off (HSE06's 2%), at worst 31% high or 66% low, and the top frequency 3%. Across 120 crystals, r²SCAN's static permittivity was typically 4% off below 20, and 21% above. Our DFT code gives the electrons' response and force constants. A repeat uses VASP. Our own scripts take slopes where runs give only forces or Berry phases, impose symmetry and sum rules, find the modes, and apply Gonze and Lee's formulas."}, "notes": ["Our DFT code calculated the response to a field by perturbation theory in r²SCAN, and the vibrations at Γ from displacements in r²SCAN+rVV10, for the relaxed crystal."], "structure": {"cell": {"a": 4.994, "c": 16.804}, "sites": [["Ca", "6b", 0, 0, 0], ["C", "6a", 0, 0, 0.25], ["O", "18e", 0.2576, 0, 0.25]], "relaxed_in": "r²SCAN+rVV10", "starting_structure": "a measured one from the Crystallography Open Database"}, "values": {"electronic_permittivity": "2.64 (in r²SCAN)", "static_permittivity": 8.9, "refractive_index": "1.625 (in r²SCAN)", "birefringence": "0.173 (in r²SCAN)", "lowest_optical_vibration_at_Γ_in_cm⁻¹": 88, "highest_vibration_at_Γ_without_the_longitudinal_shift_in_cm⁻¹": 1446, "highest_vibration_at_Γ_with_the_longitudinal_shift_in_cm⁻¹": 1563}, "notes_on_the_results": {"notes": ["Electronic permittivity ε∞, with the ions held: 2.82 in the plane of a and b and 2.27 along c, with a mean of 2.64. Well below the gap and above the vibrations, the mean gives a refractive index of 1.625, and the birefringence is 0.173, with the lower index for a field along c.", "Born charges in e, as means over directions: Ca +2.46, C +2.27 (principal values +0.33, +3.24 and +3.24), O −1.58 (principal values −2.59, −1.34 and −0.80).", "Static permittivity, with the ions free and the cell held: 9.11 in the plane of a and b and 8.36 along c, with a mean of 8.86. Of the 6.22 that the ions add to the mean, 1.93 comes from the vibration at 95 cm⁻¹ (kinetic energy 72% O and 27% Ca), 1.48 from that at 88 cm⁻¹ (80% O and 19% Ca) and 1.21 from that at 308 cm⁻¹ (51% O and 44% Ca). The polar vibrations' mean frequency, weighted by what each adds and taken over inverse squares, is 119 cm⁻¹.", "Optical vibrations at Γ, without the longitudinal shift, run from 88 to 1446 cm⁻¹, and number 27. The lowest one's kinetic energy is 80% O and 19% Ca, and the highest one's 74% C and 26% O. With the field that a long polar wave brings, the highest frequency in any direction is 1563 cm⁻¹."]}, "run_times": {"this_calculation": ["Our DFT code, r²SCAN+rVV10 finite-difference Γ-point phonons with their ground state (10 atoms, 108 k-points): 12 min on 16 vCPUs (AMD EPYC).", "Our DFT code, r²SCAN DFPT permittivity and Born charges with their ground state (10 atoms, 108 k-points): 54 s on 16 vCPUs (AMD EPYC).", "Together these used 3.5 vCPU-hours."]}}